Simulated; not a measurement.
{"formula": "La2Cu3Si5", "space_group": "Ibam", "property": "orbital make-up of the electronic states", "method": {"name": "r²SCAN, with Löwdin's projections of the states", "program": "our DFT code", "known_error": "In our tests on 61 crystals, our DFT code and VASP agreed within 0.05 eV on a centre and 1 point on a share nine times in ten, but another choice of orbitals often changes a share by 10 to 60% of itself, and typically moves a centre by 0.1 eV, or by 0.3 for an early metal's d and 0.7 for a metal's p."}, "notes": ["Our DFT code projects the states on free atoms' orbitals, made orthogonal by Löwdin's method, and our own script averages over energy, so counts and shares are approximate.", "A shell's centre is the mean energy of the middle 80% of its filled states, over all its element's atoms, and its marks are the means around their 10% and 90% points. Its count includes its share of the bonds, so a formally empty shell has one too.", "Energies are from the Fermi level, and states are counted down to −12 eV, or −17 for La 5d and Si 3p. A shell may have gaps between its marks, so its centre is a mean and needn't be a level. Weight in a distant band can pull a mark far out, and the centre too.", "Densities of states are of both spins, and are converged to about 5%, except beside narrow peaks and in dips. Those at the Fermi level are averaged over about 0.1 eV, so beside a steep edge they take in its tail.", "The rest of the states lies in shells that aren't named, such as most elements' outer s, or in no orbital, as between the atoms. Most metals' empty p shells aren't projected on, so their neighbours' counts and shares take in part of that weight.", "The d shell of La is wide enough to take in part of the neighbours' states, so its weight in the filled states and at the Fermi level can be too high.", "The f shell of La is empty in the free atom, so its count is mixed in from other states, and its weight in the filled states and at the Fermi level depends much on the projection."], "values": {"filled_shells": {"La 5d": {"electrons_per_atom": 2.4, "centre_eV": -3.46, "lower_mark_eV": -8.7, "upper_mark_eV": -0.8}, "La 4f": {"electrons_per_atom": 0.2, "centre_eV": -2.06, "lower_mark_eV": -5.8, "upper_mark_eV": -0.2}, "Cu 3d": {"electrons_per_atom": 9.7, "centre_eV": -4.16, "lower_mark_eV": -5.1, "upper_mark_eV": -3.0}, "Si 3p": {"electrons_per_atom": 2.9, "centre_eV": -3.92, "lower_mark_eV": -7.9, "upper_mark_eV": -1.2}}, "states_at_the_fermi_level_per_eV_per_atom": 0.28, "mean_states_per_eV_per_atom_in_ranges_from_the_fermi_level": {"−1.5 to 0 eV": 0.29, "−0.3 to 0 eV": 0.27, "0 to 0.3 eV": 0.27, "0 to 1.5 eV": 0.5}, "shares_at_the_fermi_level_percent": {"Si 3p": 41, "La 5d": 23, "Cu 3d": 9, "La 4f": 7, "the rest": 19}, "states_at_the_fermi_level_per_eV_per_atom_of_its_element": {"La 5d": 0.33, "La 4f": 0.11, "Cu 3d": 0.085, "Si 3p": 0.23}}, "structure": {"cell": {"a": 9.805, "b": 11.865, "c": 5.942}, "sites": [["La", "8j", 0.2443, 0.3759, 0], ["Cu", "4a", 0, 0, 0.25], ["Cu", "8j", 0.1202, 0.6311, 0], ["Si", "4b", 0.5, 0, 0.25], ["Si", "8g", 0, 0.2419, 0.25], ["Si", "8j", 0.1351, 0.1179, 0]], "relaxed_in": "r²SCAN", "starting_structure": "a calculated one from the Alexandria database"}, "ground_state": {"method": "r²SCAN", "program": "our DFT code", "energy_above_hull_meV_per_atom": 72, "magnetic_order": "none"}, "notes_on_the_results": {"notes": ["Within 1.5 eV of the Fermi level the density of states, per eV and atom and averaged over about 0.1 eV, is highest (0.74) at the upper end of that range. Within 1.5 eV of the Fermi level it is lowest (0.21) at −0.70 eV."]}, "run_times": {"this_property": ["Our DFT code, r²SCAN single point with density of states (20 atoms, 7×7×7 k-mesh, 13×13×13 k-mesh for the density of states): 97 s on 16 vCPUs (AMD EPYC)."]}}